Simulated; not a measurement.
{"formula": "Ti5MoC6", "space_group": "C2/m", "property": "relaxed structure and formation energy", "method": {"name": "r²SCAN", "program": "dft", "known_error": "On alloys and other crystals with few anions or none in our tests, it missed measured formation enthalpies by 0.05 eV per atom and volumes by 1.5% on average. Its competing phases and elements may have used any of our builds. Put on one zero, their energies agreed within 0.13 meV per atom in nine of ten, but about one magnetic run in fifty ended in another state."}, "notes": ["A learned potential took the relaxation's first steps, and DFT finished it. No distortion of lower symmetry was looked for, except any that an order of spins or orbitals brings, so the crystal may be unstable against one.", "The hull is built from a list of measured and predicted phases of these elements, in the same method. Most of those were relaxed by a learned potential and then loosely by DFT, which in a few left the potential's cell as it was.", "In our tests the cohesive energies of 22 transition metals missed by 0.4 eV per atom on average, and a compound carries its elements' errors in proportion.", "The states at the Fermi level are averaged over about 0.1 eV.", "A label such as Ti1 counts that element's sites, in the structure's order.", "The formation energy is relative to ω-Ti (lower in r²SCAN than its usual form), bcc Mo and graphite.", "Our list of phases has no other structure of this formula, so none was compared."], "values": {"formation_energy_eV_per_atom": -0.853, "energy_above_hull_meV_per_atom": 18, "cohesive_energy_eV_per_atom": 7.08, "band_gap_eV": 0.0, "states_at_fermi_level_per_eV_per_atom": 0.31, "unenhanced_sommerfeld_coefficient_mJ_per_K2_per_mol_of_atoms": 0.74, "density_g_per_cm3": 5.57, "volume_Å3_per_atom": 10.11, "magnetic_order": "none", "dimensions_of_bonding": 3, "is_polar": false, "nearest_neighbours_Å": {"Ti–C": 2.15, "Mo–C": 2.16}, "neighbours": {"Ti1": "6 C (2 at 2.16 and 4 at 2.17 Å), 10 Ti (2 at 3.05 and 8 at 3.06 Å) and 2 Mo at 3.06 Å [TiC₆ octahedron]", "Ti2": "6 C (2 at 2.15 and 4 at 2.17 Å), 10 Ti at 3.04 to 3.09 Å and 2 Mo at 3.06 Å [TiC₆ octahedron]", "Ti3": "6 C at 2.16 Å, 9 Ti (2 at 3.05 and 7 at 3.06 Å) and 3 Mo at 3.06 Å [TiC₆ octahedron]", "Mo": "6 C at 2.16 Å and 12 Ti at 3.06 Å [MoC₆ octahedron]", "C1": "5 Ti (3 at 2.16 and 2 at 2.17 Å) and 1 Mo at 2.16 Å", "C2": "5 Ti (1 at 2.15, 2 at 2.16 and 2 at 2.17 Å) and 1 Mo at 2.16 Å"}, "lowest_mixture_of_other_formulas": [{"formula": "TiC", "space_group": "Fm-3m", "share_of_atoms": 0.5, "formation_energy_eV_per_atom": -0.98, "structure_is_from": "the Materials Project"}, {"formula": "Ti2MoC3", "space_group": "P6_3/mmc", "share_of_atoms": 0.5, "formation_energy_eV_per_atom": -0.761, "structure_is_from": "our own calculations"}], "energy_above_that_mixture_meV_per_atom": 18}, "structure": {"cell": {"a": 5.296, "b": 9.176, "c": 5.296, "beta": 109.46}, "sites": [["Ti", "2a", 0, 0, 0], ["Ti", "4g", 0, 0.3319, 0], ["Ti", "4h", 0, 0.1666, 0.5], ["Mo", "2d", 0, 0.5, 0.5], ["C", "4i", 0.2497, 0, 0.7502], ["C", "8j", 0.2498, 0.167, 0.2507]], "relaxed_in": "r²SCAN", "before_relaxation": {"source": "a calculated one from the Alexandria database", "space_group": "C2/m", "cell": {"a": 5.311, "b": 9.199, "c": 5.313, "beta": 109.54}, "sites": [["Ti", "2a", 0, 0, 0], ["Ti", "4g", 0, 0.3321, 0], ["Ti", "4h", 0, 0.1665, 0.5], ["Mo", "2d", 0, 0.5, 0.5], ["C", "4i", 0.2494, 0, 0.7508], ["C", "8j", 0.2496, 0.1673, 0.2505]]}}, "notes_on_the_results": {"notes": ["Through their 6 C, Ti1 and Ti2 each share edges with 10 Ti and 2 Mo, and corners with 4 Ti (Ti–C–Ti 180°) and 2 Mo. Through its 6 C, Ti3 shares edges with 9 Ti and 3 Mo, and corners with 6 Ti (Ti–C–Ti 180°). Through its 6 C, Mo shares edges with 12 Ti, and corners with 6 Ti.", "The relaxed crystal is itself among the listed phases, one from Alexandria.", "No lower state came from starting with parallel or opposed spins."]}, "run_times": {"relaxation_and_ground_state": ["The learned potential PET-MAD, first guess at the structure, which DFT may not use (12 atoms): 13 s on 4 vCPUs (AMD EPYC).", "r²SCAN single point, 2 runs (12 atoms): 10 s (288 k-points, light settings) and 12 s (84 k-points, spin-polarised) on 4 vCPUs (AMD EPYC).", "r²SCAN single point, 8 runs: from 5 s (12 atoms, 288 k-points, spin-polarised, light settings) to 20 s (24 atoms, 144 k-points, spin-polarised, light settings) on 16 vCPUs, summing to 1.7 min.", "r²SCAN relaxation, 2 runs (12 atoms): 11 s (288 k-points, 6 steps) and 11 s (768 k-points, 4 steps) on 16 vCPUs (AMD EPYC).", "r²SCAN single point with band energies (12 atoms, 420 k-points, bands at 498 k-points): 14 s on 16 vCPUs (Intel Xeon).", "Together these used 39 vCPU-minutes."]}}